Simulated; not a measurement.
{"formula": "BaSi2", "space_group": "Pnma", "property": "spin–orbit splittings at the band edges", "method": {"name": "r²SCAN with spin–orbit coupling", "program": "dft", "known_error": "In our tests on 11 semiconductors with no atom heavier than tellurium, r²SCAN's split-off energies were typically 5% under the measured ones (in Carrier and Wei, arXiv:cond-mat/0403409), while its gaps are usually too narrow, and its spin splittings have had only one test against measurement (Sakano et al., arXiv:1205.3005)."}, "notes": ["The bands, and so the gap, were made self-consistent with spin–orbit coupling, with no atom moved.", "The crystal has an inversion, which with time reversal keeps every level twofold, so no band's spins are split.", "Coordinates of k are in the reciprocal axes of the conventional cell."], "caution": "The crystal's structure or ground state is in some doubt; see the notes after the results.", "structure": {"cell": {"a": 9.021, "b": 6.762, "c": 11.601}, "sites": [["Ba", "4c", 0.0141, 0.25, 0.1923], ["Ba", "4c", 0.3418, 0.25, 0.9048], ["Si", "4c", 0.1981, 0.25, 0.4666], ["Si", "4c", 0.4141, 0.25, 0.5897], ["Si", "8d", 0.1947, 0.0734, 0.6445]], "relaxed_in": "r²SCAN", "starting_structure": "a measured one from the Crystallography Open Database"}, "values": {"r²SCAN_gap_without_the_coupling_eV": 1.03, "r²SCAN_gap_with_the_coupling_eV": 1.03, "valence_top_at": "near k = (0, 0.31, 0)", "conduction_bottom_at": "zone-boundary point k = (0, 0.5, 0.5)", "valence_spin_splitting_meV": 0, "valence_spin_splitting_coefficient_α_eV_Å": 0, "conduction_spin_splitting_meV": 0, "conduction_spin_splitting_coefficient_α_eV_Å": 0}, "measured": ["Measured: band gap 1.3 eV (orthorhombic BaSi2 type, 300 K, indirect).", "Measured: band gap 1.24 eV (diffuse reflectance)."], "ground_state": {"method": "r²SCAN", "program": "dft", "energy_above_hull_meV_per_atom": 0, "magnetic_order": "none"}, "notes_on_the_results": {"notes": ["Without the coupling, neither edge is a threefold level that lies clear of the other bands, so no split-off energy is given.", "The remaining notes are on the crystal's structure and ground state.", "The crystal's relaxation moved far from the starting structure.", "At its size, the gap in r²SCAN is typically 20 to 40% too narrow, by our tests, and can be under half the real one."]}, "run_times": {"this_property": ["r²SCAN+SOC single point with band energies (24 atoms, 18 k-points, with a search for the band edges): 28 min on 16 vCPUs (AMD EPYC)."]}}